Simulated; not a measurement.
{"fragment": "Al(CH3)I2", "formula": "AlCH3I2", "face": "Al₃Sc(111)", "about": "Part of a network of reactions for the thermal atomic layer deposition of Al3Sc on itself. The slab was cut from the crystal at rev-vdW-DF2's lattice (a = 4.094 Å), and is 7.3 Å thick, with its lowest 50% of atoms held and Al and Sc outermost. In rev-vdW-DF2 it had the lowest surface energy of 9 endings of 5 low-index faces that aren't polar, each in its smallest cell, at chemical potentials midway between those of the film's equilibria with its two neighbouring solids. In rev-vdW-DF2's tests of this slab with Cl, CO and an adatom, a finer k-mesh than the energies' moved an energy of adsorption by up to 0.03 eV (2.3%), a wider cell (where the site was the same) by 0.04 eV (2.8%), and more held layers by 0.11 eV (7.6%), where the percentages are of those energies' mean size.", "method": "Plane-wave PAW DFT. rev-vdW-DF2 made the structures and vibrations, from starts that learned potentials proposed, and r²SCAN+rVV10, optB88-vdW and RPBE are single points on those structures. optB88-vdW is close kin to rev-vdW-DF2, so their agreement shows little, and RPBE has no dispersion, so it binds large fragments too weakly. A star marks what is adsorbed. Each fragment is alone in its cell on a clean face, where a film that grows is crowded and rough. Energies are electronic, with no zero-point energy unless they say so. The slab is Al48Sc16, with its lowest 32 atoms held, in a cell of 1.16 nm² by 25 Å, with a dipole correction. Its k-mesh is 2×2 shifted for structures and 3×3 shifted for energies, which are extrapolated from a Gaussian smearing of 0.2 eV. Each energy had a search for lower electronic states. rev-vdW-DF2's also tested for a magnet, and the other methods have spin only where it found one. Free molecules and solids were relaxed in rev-vdW-DF2 too, in cells and meshes of their own, and each method has one cutoff for them and the slab. Atoms count as bonded within 1.22 times the sum of their covalent radii plus 0.1 Å, and hollows of different stacking aren't told apart. Wavenumbers are with the slab held still, so by the reduced mass the stretch of a bond to one of its atoms is too low, by up to about half where that atom is much the lighter.", "search": "The learned potential PET-MAD relaxed 112 starts, which were made by docking it at random sites. It then tried 64 changes to the lowest. Another learned potential relaxed 144 more starts. DFT relaxed 5 of the proposed structures.", "known_errors": ["Against 9 binding energies of H, O and small molecules on Ru, Rh and Ir, derived from measurements, the mean absolute error was 0.33 eV (29% of the mean size) in rev-vdW-DF2, 0.49 (43%) in r²SCAN+rVV10, 0.33 (29%) in optB88-vdW and 0.29 (25%) in RPBE. In rev-vdW-DF2, all of them were too strong. RPBE's error is mostly that of NH₃ and two alkanes, which it binds too weakly or not at all. In rev-vdW-DF2, 7 differences between them of over 0.2 eV (0.61 on average) were 25% off, and 100% had the right sign. So rev-vdW-DF2 missed our pass mark (0.2 eV and 25%, with differences under 50% off and 85% right in sign). Trends between faces are barely tested. No measured case had a halogen, a precursor or a large ligand, or was on Mo or a compound.", "In all 26 whole reactions that were checked against tabulated enthalpies (of metal halides, carbonyls and RuO₄), all four methods put the way from the gaseous precursor to the film too far uphill, by a mean 1.6 to 1.9 eV a molecule (47% to 57% of the mean size). Their spread doesn't show this error, and how it's shared among the steps is unknown.", "A random 75 early fragments were searched again, about three times as hard and from another seed. In rev-vdW-DF2 that found a state over 0.1 eV lower (3% of a mean formation energy) in 6 of them, by at most 0.8 eV. The larger ones among them had had about 50 to 65 starts on PET-MAD, where later ones have 112."], "first_starts_that_became_something_else_on_PET-MAD": {"AlI2* + CH3*": 5, "Al(CH3)I* + I*": 4, "Al(CH3)* + 2 I*": 4}, "adsorption_energy_eV": {"reaction": "Al(CH3)I2(g) → Al(CH3)I2*", "rev-vdW-DF2": -2.22, "r²SCAN+rVV10": -2.26, "optB88-vdW": -2.23, "RPBE": -1.12, "range": "1.14 eV, 58% of their mean size (0.04 eV without RPBE)", "signs": "agree"}, "formation_energy_eV": {"reaction": "Al(solid) + CH4(g) + 2 HI(g) → Al(CH3)I2* + 1.5 H2(g)", "rev-vdW-DF2": -3.52, "r²SCAN+rVV10": -3.59, "optB88-vdW": -3.74, "RPBE": -2.36, "range": "1.38 eV, 42% of their mean size (0.22 eV without RPBE)", "signs": "agree"}, "desorption": {"about": "Whole, by detailed balance with an ideal gas, assuming that every collision sticks with no barrier, on 15 sites a nm². It may react sooner. The adsorbate's atoms vibrate harmonically on a rigid slab, with imaginary modes and those under 50 cm⁻¹ raised to that, which understates the entropy of what is loosely bound.", "°C": [200, 300, 400], "rev-vdW-DF2_zero_point_change_on_adsorbing_eV": 0.01, "free_energy_of_adsorption_at_10_Pa_eV": {"rev-vdW-DF2": [-0.87, -0.6, -0.34], "r²SCAN+rVV10": [-0.91, -0.64, -0.38], "optB88-vdW": [-0.88, -0.61, -0.35], "RPBE": [0.23, 0.5, 0.76]}, "log10_rate_constant_per_s": {"rev-vdW-DF2": [-5.6, -1.7, 1.1], "r²SCAN+rVV10": [-6.0, -2.0, 0.8], "optB88-vdW": [-5.7, -1.7, 1.0], "RPBE": [6.1, 8.0, 9.3], "range": [12.1, 10.0, 8.5], "range_without_RPBE": [0.4, 0.3, 0.3]}}, "in_rev-vdW-DF2": {"bonded": "Al to 2 Al and 1 Sc; I to 1 Al and 1 Sc; I to 1 Sc", "bonds_to_the_slab_Å": {"Al1–Al(s)": [2.65, 3.08], "Al1–Sc(s)": [3.11], "I6–Sc(s)": [3.03], "I6–Al(s)": [3.2], "I7–Sc(s)": [3.01]}, "own_bonds_Å": {"Al1–C2": 1.97, "C2–H3": 1.1, "C2–H4": 1.1, "C2–H5": 1.1, "Al1–I6": 2.86, "Al1–I7": 2.69}, "bader_charge_e": -0.83, "bader_charges_e": {"Al1": 1.2, "C2": -0.7, "H3": 0.0, "H4": 0.01, "H5": 0.01, "I6": -0.66, "I7": -0.69}, "work_function_eV": {"clean": 4.43, "with_it": 4.51}, "d_band_centre_of_the_bonded_atoms_when_clean_eV": 1.95, "largest_move_of_a_slab_atom_Å": 0.2, "wavenumbers_cm-1": "22 25 37 43 66 75 101 113 130 140 192 235 608 648 660 1162 1391 1395 2929 3009 3019", "poses_and_their_eV_above_it_on_the_structures_mesh": [["Al to 2 Al and 1 Sc; I to 1 Al and 1 Sc; I to 1 Sc", 0.0], ["Al to 2 Al and 1 Sc; I to 1 Sc; I to 1 Al and 1 Sc", 0.01]], "structure_Å": "Al1 0.00 0.00 2.25; C2 0.14 1.21 3.79; H3 -0.56 2.05 3.69; H4 1.17 1.61 3.85; H5 -0.08 0.69 4.74; I6 -2.74 -0.75 2.55; I7 1.59 -2.09 2.86; Sc(s) 1.61 -1.33 -0.05; Al(s) -1.23 -1.42 -0.19; Al(s) 0.18 1.23 -0.09; Sc(s) -4.13 -1.30 -0.09"}, "run_times": ["a search for a fragment's poses with the learned potential PET-MAD (71 atoms): 455 s on 16 vCPUs (AMD EPYC).", "relaxations with a learned potential, and not DFT (71 atoms): 31 s on one shared H100.", "rev-vdW-DF2 relaxation of a slab, 6 runs (64 to 71 atoms): 17 to 200 s each on 16 vCPUs (AMD EPYC).", "rev-vdW-DF2 single point on a slab, with a search for lower electronic states, 3 runs (64 to 71 atoms): 14 to 294 s each on 16 vCPUs (AMD EPYC).", "r²SCAN+rVV10 single point on a slab, with a search for lower electronic states, 2 runs (64 to 71 atoms): 59 to 129 s each on 16 vCPUs (AMD EPYC).", "optB88-vdW single point on a slab, with a search for lower electronic states, 2 runs (64 to 71 atoms): 23 to 43 s each on 16 vCPUs (AMD EPYC).", "RPBE single point on a slab, with a search for lower electronic states, 2 runs (64 to 71 atoms): 12 to 33 s each on 16 vCPUs (AMD EPYC).", "rev-vdW-DF2 force constants of an adsorbate by finite differences in the DFT code, 2 runs (71 atoms): 214 to 305 s each on 16 vCPUs (AMD EPYC)."]}